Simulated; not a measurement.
{"formula": "In7AlSb8", "space_group": "F-43m", "property": "dielectric response", "method": {"name": "r²SCAN perturbation theory for the field, and r²SCAN+rVV10 finite displacements for the vibrations, at 0 K", "program": "dft", "known_error": "In our tests against measurements, in r²SCAN, electronic permittivities of main-group and closed-shell compounds were typically 4% too high (65 crystals), and static ones under 20 were 4% off (85, mostly measured at room temperature)."}, "notes": ["In our tests on crystals that have gaps under 1.5 eV and no Pb or Bi, the electronic permittivity was up to 40% off.", "The indices and the reflectance, at normal incidence, hold well below the gap and above the vibrations, and the polarisability is by Clausius and Mossotti's relation.", "Tensors have x along a and y in the plane of a and b, and a Born tensor is that of the atom at its site's listed position, with a row for each direction of the field. An element's sites are numbered in the structure's order.", "The listed frequencies are harmonic, at Γ and transverse, with each degenerate set given once. Stability away from Γ wasn't calculated.", "The static permittivity is for a cell that keeps its shape, so it leaves out any part from a piezoelectric strain.", "The remaining notes are on the crystal's structure and ground state.", "The ground state's two gaps alone don't show whether spin–orbit coupling has inverted the bands.", "With spin–orbit coupling a gap in r²SCAN+rVV10 is usually too narrow, unless the bands are inverted, so it needn't be nearer the real one than the gap without."], "caution": "Some of these results are doubtful; see the notes after them.", "structure": {"cell": {"a": 12.947}, "sites": [["In", "4a", 0, 0, 0], ["In", "24g", 0.0008, 0.25, 0.25], ["Al", "4b", 0.5, 0.5, 0.5], ["Sb", "16e", 0.3792, 0.3792, 0.3792], ["Sb", "16e", 0.875, 0.875, 0.875]], "relaxed_in": "r²SCAN+rVV10", "starting_structure": "an ordered model of a disordered alloy, made by putting other elements into a structure from the Materials Project or the Crystallography Open Database and relaxing it with the learned potential PET-OMat"}, "values": {"static_permittivity": 16.3, "electronic_permittivity": 14.4, "ionic_permittivity": 1.93, "refractive_index": 3.8, "principal_refractive_indices": [3.795, 3.795, 3.795], "birefringence": 0.0, "reflectance_below_the_gap": 0.34, "electronic_polarisability_Å3_per_formula_unit": 106, "static_permittivity_tensor": [[16.3, 0, 0], [0, 16.3, 0], [0, 0, 16.3]], "electronic_permittivity_tensor": [[14.4, 0, 0], [0, 14.4, 0], [0, 0, 14.4]], "born_charges_e": [{"site": "In1", "mean": 2.22}, {"site": "In2", "mean": 2.27, "tensor": [[2.19, 0, 0], [0, 2.32, 0], [0, 0, 2.32]]}, {"site": "Al", "mean": 1.82}, {"site": "Sb1", "mean": -2.16, "tensor": [[-2.16, -0.11, -0.11], [-0.11, -2.16, -0.11], [-0.11, -0.11, -2.16]]}, {"site": "Sb2", "mean": -2.26, "tensor": [[-2.26, 0.03, 0.03], [0.03, -2.26, 0.03], [0.03, 0.03, -2.26]]}], "infrared_active_frequencies_cm-1": [32, 48, 134, 157, 166, 176, 181, 289], "permittivity_that_each_adds": [0.01, 0.08, 0.01, 0.01, 0.2, 0.5, 0.92, 0.21], "other_optical_frequencies_cm-1": [32, 33, 39, 130, 146, 146, 161, 173, 176, 179], "highest_polar_longitudinal_frequency_cm-1": 291}, "ground_state": {"method": "r²SCAN+rVV10", "program": "dft", "energy_above_hull_meV_per_atom": 5, "magnetic_order": "none"}, "notes_on_the_results": {"notes": ["The least direct gap is only 0.34 eV in r²SCAN, whose gaps are usually too narrow, so the electronic permittivity and the figures that follow from it may be too large. In our tests r²SCAN's ε∞ was 7% above measurement in GaAs, but 29% in Cu₂O, whose band edge has d states.", "Of the 1.93 that the ions add to the mean permittivity, 0.92 comes from the vibration at 181 cm⁻¹ (kinetic energy 50% Sb and 50% In), 0.50 from that at 176 cm⁻¹ (55% Sb and 45% In) and 0.21 from that at 289 cm⁻¹ (88% Al and 11% Sb). The lowest vibration that adds 0.1 or more is at 166 cm⁻¹ (58% In and 42% Sb), and adds 0.20. The polar vibrations' mean frequency, weighted by what each adds and taken over inverse squares, is 183 cm⁻¹. That leaves out those under 134 cm⁻¹, which together add only 0.09.", "The lowest optical vibration's kinetic energy is 50% In and 49% Sb, and the highest one's 88% Al and 11% Sb.", "Spin–orbit coupling more than halves the gap in r²SCAN+rVV10, so these values, which leave it out, may be far off.", "The remaining notes are on the crystal's structure and ground state.", "In r²SCAN+rVV10, a gap as narrow as this crystal's is often half the real one, or less."]}, "run_times": {"this_property": ["r²SCAN+rVV10 finite-difference Γ-point phonons with their ground state (16 atoms, 4×4×4 k-mesh): 1.7 min on 16 vCPUs (AMD EPYC).", "r²SCAN DFPT permittivity and Born charges with their ground state (16 atoms, 4×4×4 k-mesh, 7×7×7 k-mesh for the density and further k-points of its own for the field's response): 4.3 min on 4 vCPUs (AMD EPYC 9R45).", "Together these used 45 vCPU-minutes."]}}